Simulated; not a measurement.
{"formula": "La2PdPt4Al3", "space_group": "P-4m2", "property": "relaxed structure and formation energy", "method": {"name": "r²SCAN", "program": "our DFT code", "known_error": "On alloys and other crystals with few anions or none in our tests, it missed measured formation enthalpies by 0.05 eV per atom and volumes by 1.5% on average. Its competing phases and elements may have used any of our builds. Put on one zero, their energies agreed within 0.13 meV per atom in nine of ten, but about one magnetic run in fifty ended in another state."}, "notes": ["A learned potential took the relaxation's first steps, and DFT finished it. No distortion of lower symmetry was looked for, except any that an order of spins or orbitals brings, so the crystal may be unstable against one.", "The values with spin–orbit coupling rest on a further run, with no atom moved. All the others leave it out. In our tests on six compounds, our DFT code and VASP differed by 0.01 eV per atom on average in the coupling's effect on the formation energy.", "The hull is built from a list of measured and predicted phases of these elements, in the same method. Most of those were relaxed by a learned potential and then loosely by DFT, which in a few left the potential's cell as it was.", "In our tests the cohesive energies of 22 transition metals missed by 0.4 eV per atom on average, and a compound carries its elements' errors in proportion.", "The states at the Fermi level are averaged over about 0.1 eV.", "A label such as Pt1 counts that element's sites, in the structure's order.", "The formation energy is relative to double hcp La, fcc Pd (ferromagnetic in r²SCAN, unlike the real metal; the moments lower that metal by about 10 meV per Pd atom), fcc Pt and fcc Al.", "Our list of phases has no other structure of this formula, so none was compared."], "structure": {"cell": {"a": 4.15, "c": 11.263}, "sites": [["La", "2g", 0, 0.5, 0.2416], ["Pd", "1a", 0, 0, 0], ["Pt", "1c", 0.5, 0.5, 0.5], ["Pt", "1d", 0, 0, 0.5], ["Pt", "2g", 0, 0.5, 0.8451], ["Al", "1b", 0.5, 0.5, 0], ["Al", "2g", 0, 0.5, 0.6237]], "relaxed_in": "r²SCAN", "before_relaxation": {"source": "a calculated one from the Alexandria database", "space_group": "P-4m2", "cell": {"a": 4.15, "c": 11.406}, "sites": [["La", "2g", 0, 0.5, 0.24], ["Pd", "1a", 0, 0, 0], ["Pt", "1c", 0.5, 0.5, 0.5], ["Pt", "1d", 0, 0, 0.5], ["Pt", "2g", 0, 0.5, 0.8434], ["Al", "1b", 0.5, 0.5, 0], ["Al", "2g", 0, 0.5, 0.6247]]}}, "values": {"formation_energy_eV_per_atom": -1.105, "energy_above_hull_meV_per_atom": 81, "cohesive_energy_eV_per_atom": 5.65, "band_gap_eV": 0.0, "states_at_fermi_level_per_eV_per_atom": 0.4, "unenhanced_sommerfeld_coefficient_mJ_per_K2_per_mol_of_atoms": 0.93, "density_g_per_cm3": 10.66, "volume_Å3_per_atom": 19.4, "magnetic_order": "none", "formation_energy_with_spin_orbit_eV_per_atom": -1.087, "band_gap_with_spin_orbit_eV": 0.0, "states_at_fermi_level_with_spin_orbit_per_eV_per_atom": 0.4, "dimensions_of_bonding": 3, "is_polar": false, "nearest_neighbours_Å": {"Pt–Al": 2.49, "Pd–Pt": 2.71, "La–Pt": 3.09}, "neighbours": {"La": "8 Pt (4 at 3.09 and 4 at 3.57 Å), 6 Al (4 at 3.30 and 2 at 3.42 Å) and 2 Pd at 3.42 Å", "Pd": "4 Pt at 2.71 Å, 4 Al at 2.93 Å and 4 La at 3.42 Å [distorted cuboctahedron]", "Pt1 and Pt2": "4 Al at 2.50 Å, 4 Pt at 2.93 Å and 4 La at 3.57 Å [distorted cuboctahedron]", "Pt3": "3 Al (1 at 2.49 and 2 at 2.71 Å), 2 Pd at 2.71 Å and 4 La at 3.09 Å", "Al1": "4 Pt at 2.71 Å, 4 Pd at 2.93 Å and 4 La at 3.42 Å [cuboctahedron]", "Al2": "5 Pt (1 at 2.49 and 4 at 2.50 Å) and 4 La at 3.30 Å"}, "lowest_mixture_of_other_formulas": [{"formula": "LaPdPt2Al2", "space_group": "P-3m1", "share_of_atoms": 0.6, "formation_energy_eV_per_atom": -1.157, "structure_is_from": "Alexandria"}, {"formula": "LaPt2Al", "space_group": "Pnma", "share_of_atoms": 0.4, "formation_energy_eV_per_atom": -1.23, "structure_is_from": "OQMD"}], "energy_above_that_mixture_meV_per_atom": 81}, "notes_on_the_results": {"notes": ["No lower state came from starting with parallel spins."]}, "run_times": {"relaxation_and_ground_state": ["The learned potential PET-MAD, first guess at the structure, which DFT may not use (10 atoms): 10 s on 4 vCPUs (Intel Xeon).", "Our DFT code, r²SCAN single point, 5 runs (10 atoms): from 12 s (196 k-points, light settings) to 24 s (432 k-points) on 4 vCPUs (AMD EPYC), summing to 92 s.", "Our DFT code, r²SCAN relaxation (10 atoms, 196 k-points, 5 steps): 22 s on 4 vCPUs (AMD EPYC).", "Our DFT code, r²SCAN single point with band energies (10 atoms, 256 k-points, bands at 121 k-points): 12 s on 16 vCPUs (AMD EPYC).", "Our DFT code, r²SCAN single point with density of states (10 atoms, 147 k-points, 1,176-point k-mesh for the density of states): 13 s on 16 vCPUs (AMD EPYC).", "Our DFT code, r²SCAN+SOC single point with density of states (10 atoms, 147 k-points, 1,176-point k-mesh for the density of states): 39 s on 16 vCPUs (AMD EPYC).", "Together these used 25 vCPU-minutes."]}}